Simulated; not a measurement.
{"formula": "Cr4As3", "space_group": "Cm", "property": "magnetic ground state among collinear orders", "method": {"name": "r²SCAN", "program": "dft", "known_error": "On metals of V to Ni other than oxides and halides in our tests, it told rightly whether a magnet has a net moment or is an antiferromagnet in 82 of 96, made strong magnets' net moments 14% too large on average, and gave moments to 13 of 22 that have no magnetic order. Its competing phases and elements may have used any of our builds. Put on one zero, their energies agreed within 0.13 meV per atom in nine of ten, but about one magnetic run in fifty ended in another state."}, "notes": ["The moments are spins alone, and a site's is that within a sphere whose radius is about 0.4 of its atom's shortest bond.", "A label such as Cr1 counts that element's sites, in the structure's order.", "r²SCAN puts the magnetic metals Cr, Fe and Co too low in energy beside many of their compounds, so one that has been made can seem unstable, most of all where that element is among its competing phases.", "Plain r²SCAN's moments in the antiferromagnetic metals that we tested were about right where the measured ones are large, but 1 to 2 μB too high where those are about 2 μB or less. Plain r²SCAN also gives moments, small or large, to many metals that have no magnetic order.", "r²SCAN's large moments on Cr made several metals' volumes over 5% too large in our tests."], "caution": "Some of these results are doubtful; see the notes after them.", "values": {"magnetic_order": "antiferromagnetic", "kind_of_order_is_decided_in_this_method": true, "net_moment_μB_per_formula_unit": 0.0, "site_moments_μB": {"Cr1": [2.97, -2.97], "Cr2": [3.11, -3.11], "Cr3": [2.83, -2.83], "Cr4": [3.3, -3.3], "Cr5": [3.04, -3.04], "Cr6": [3.05, -3.05], "Cr7": [3.16, -3.16], "Cr8": [3.01, -3.01], "As1": [0.09, -0.09], "As3": [0.13, -0.13], "As6": [0.16, -0.16]}, "list_of_orders": [{"order": "spins opposed in all of the Cr–Cr pairs at 2.77 Å, all at 2.89 Å, all at 2.97 Å, none at 2.99 Å, none at 3.06 Å and none at 3.08 Å", "energy_meV_per_magnetic_atom": -1.1}, {"order": "spins opposed in all of the Cr–Cr pairs at 2.77 Å, all at 2.89 Å, none at 2.97 Å, none at 2.99 Å, none at 3.06 Å and none at 3.08 Å", "energy_meV_per_magnetic_atom": 0}, {"order": "spins opposed in all of the Cr–Cr pairs at 2.77 Å, half at 2.89 Å, all at 2.97 Å, half at 2.99 Å, none at 3.06 Å and half at 3.08 Å", "energy_meV_per_magnetic_atom": 2.5}, {"order": "spins opposed in all of the Cr–Cr pairs at 2.77 Å, all at 2.89 Å, all at 2.97 Å, none at 2.99 Å, all at 3.06 Å and none at 3.08 Å", "energy_meV_per_magnetic_atom": 7.8}, {"order": "the ground state's order (spins opposed in all of the Cr–Cr pairs at 2.77 Å, all at 2.89 Å, all at 2.97 Å, none at 2.99 Å, half at 3.06 Å and none at 3.08 Å)", "energy_meV_per_magnetic_atom": 11.3}]}, "structure": {"cell": {"a": 13.219, "b": 3.666, "c": 9.671, "beta": 103.64}, "sites": [["Cr", "2a", 0, 0, 0], ["Cr", "2a", 0.0008, 0, 0.5097], ["Cr", "2a", 0.223, 0, 0.654], ["Cr", "2a", 0.3509, 0, 0.0442], ["Cr", "2a", 0.4364, 0, 0.7728], ["Cr", "2a", 0.5667, 0, 0.214], ["Cr", "2a", 0.6565, 0, 0.9545], ["Cr", "2a", 0.7757, 0, 0.3352], ["As", "2a", 0.0716, 0, 0.7779], ["As", "2a", 0.1889, 0, 0.1516], ["As", "2a", 0.3605, 0, 0.5064], ["As", "2a", 0.6364, 0, 0.4847], ["As", "2a", 0.8137, 0, 0.8389], ["As", "2a", 0.936, 0, 0.2311]], "relaxed_in": "r²SCAN", "starting_structure": "a measured one from the Crystallography Open Database"}, "ground_state": {"method": "r²SCAN", "program": "dft", "energy_above_hull_meV_per_atom": 40}, "notes_on_the_results": {"notes": ["By their coarse meshes of k-points, the list's energies can be several meV off.", "Its volume ends 7% larger than in the measured structure from which it began, which is beyond the usual error.", "An estimate puts this formula's other structure higher. It rests on a stored DFT result in the DFT code's r²SCAN.", "Spins are opposed in all of the Cr6–Cr8 pairs at 2.73 Å and in all of the Cr1–Cr6 pairs at 2.75 Å.", "This is the lowest state found from 62 collinear starts. The list's distances and energies, per Cr, are from rougher runs with fewer k-points, on the structure relaxed from parallel spins. With the two compared states relaxed and with the full k-points, this state lies 18.8 meV per Cr below the state that parallel spins led to. The order that is lowest in the list ends 4.7 meV per Cr above this one. Some spins of a parallel start turned over by themselves, so there is no relaxed parallel state to compare with. The list leaves out further states, from +8.3 up.", "This order ends lower than in the list, after a relaxation that strains the crystal by up to 3.5% and shifts atoms by up to 0.11 Å."]}}